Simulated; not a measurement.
{"formula": "CsTlGeI4", "space_group": "I4mm", "property": "effective masses", "method": {"name": "r²SCAN+rVV10 without spin–orbit coupling or phonons, as the bare bands' conductivity masses, averaged over each edge's carriers at 300 K", "program": "The DFT code and BoltzTraP2 26.3.1", "known_error": "In our tests against HSE06 with spin–orbit coupling, r²SCAN's mean masses were 8% off for the electrons of 12 semiconductors and 13% off for the holes of nine, which were mostly too light."}, "notes": ["A carrier's mass is the harmonic mean over directions.", "The distance to the next band is the least at one k-point, among the states within 0.1 eV of the edge.", "Spin–orbit coupling on its heavy atoms can change the masses markedly.", "Values are capped at 50 mₑ. A heavier mass is only rough, and the interpolation's noise can make it far too light.", "Coordinates of k are in the reciprocal axes of the conventional cell.", "The remaining notes are on the crystal's structure and ground state.", "Without spin–orbit coupling, the gap in r²SCAN+rVV10 of a halide of Tl or Pb is typically about 10% too narrow.", "With spin–orbit coupling a gap in r²SCAN+rVV10 is usually too narrow, so it needn't be nearer the real one than the gap without."], "values": {"electron_mass_mₑ": 0.18, "electron_masses_by_direction_mₑ": {"in the ab plane": 0.12, "along c": 14}, "electron_density_of_states_mass_mₑ": 0.81, "effective_density_of_conduction_states_at_300_K_per_cm3": 1.8e+19, "conduction_bottom_at": "zone-boundary point k = (0.5, 0.5, 0)", "distance_to_the_next_conduction_band_eV": 0.0, "hole_mass_mₑ": 0.11, "hole_masses_by_direction_mₑ": {"in the ab plane": 0.076, "along c": "over 50"}, "hole_density_of_states_mass_mₑ": 0.43, "effective_density_of_valence_states_at_300_K_per_cm3": 7.1e+18, "valence_top_at": "zone-boundary point k = (0.5, 0.5, 0.5)", "distance_to_the_next_valence_band_eV": 1.16}, "structure": {"cell": {"a": 5.776, "c": 18.214}, "sites": [["Cs", "2a", 0, 0, 0], ["Tl", "2a", 0, 0, 0.2788], ["Ge", "2a", 0, 0, 0.6461], ["I", "2a", 0, 0, 0.4639], ["I", "2a", 0, 0, 0.8004], ["I", "4b", 0, 0.5, 0.1437]], "relaxed_in": "r²SCAN+rVV10", "starting_structure": "a calculated one from the Alexandria database"}, "ground_state": {"method": "r²SCAN+rVV10", "program": "dft", "energy_above_hull_meV_per_atom": 58, "magnetic_order": "none"}, "notes_on_the_results": {"notes": ["The valence band comes within 0.02 eV of its top at the zone-boundary point k = (0.5, 0.5, 0) too.", "Holes, whose edge lies at the zone-boundary point k = (0.5, 0.5, 0.5): 0.076 mₑ in the ab plane and 58 along c, with a harmonic mean of 0.11. Their band comes within 0.02 eV of that edge at the zone-boundary point k = (0.5, 0.5, 0), where the gap counts as direct. Their density-of-states mass, with all bands and valleys, is 0.43 mₑ. At the edge's own wavevector, the next band lies 1.25 eV lower. Among the states within 0.1 eV of the edge, that vertical distance falls to about 1.16 eV."]}, "run_times": {"this_property": ["r²SCAN+rVV10 single point with band energies, 2 runs (7 atoms, 32 k-points): 19 s (bands at 27 k-points) and 34 s (bands at 68 k-points) on 4 vCPUs (Intel Xeon).", "r²SCAN+rVV10 single point with band energies, 4 runs (7 atoms, 32 k-points): from 19 s (bands at 255 k-points) to 53 s (bands at 320 k-points) on 16 vCPUs (Intel Xeon), summing to 2.4 min.", "BoltzTraP2, band interpolation and Boltzmann transport (7 atoms, 3 bands, 542 irreducible k-points): 17 s on 4 vCPUs (AMD EPYC).", "Together these used 42 vCPU-minutes."]}}